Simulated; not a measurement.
{"formula": "HoMoB4", "space_group": "Pbam", "property": "point defect", "of": {"defect": "Al on B's site", "site": ["B", "4h", 0.2132, 0.8139, 0.5]}, "method": {"name": "HSE06 supercell at one k-point, with the atoms held where r²SCAN left them after a search in PBEsol, and corrected for its size", "program": "VASP 6.6.1, with our DFT code for the band gap and the permittivities, and pydefect 0.10.1 for the correction"}, "notes": ["An electron that might trap itself beside it wasn't sought. Only the nearest neighbours are listed, so longer bonds may be left out.", "The remaining notes are on the crystal's structure and ground state.", "Ho is calculated as trivalent, with its 4f electrons held in the core, so their moment and levels are left out. Its PAW file is pslibrary's, regenerated with an added f projector that was set by agreement with VASP.", "In an intermetallic compound, boride, carbide or silicide of a transition metal, the gap in r²SCAN can be too wide as well as too narrow."], "structure": {"cell": {"a": 6.003, "b": 11.597, "c": 3.609}, "sites": [["Ho", "4g", 0.1274, 0.1494, 0], ["Mo", "4g", 0.129, 0.4168, 0], ["B", "4h", 0.0238, 0.6937, 0.5], ["B", "4h", 0.1142, 0.5476, 0.5], ["B", "4h", 0.1333, 0.9682, 0.5], ["B", "4h", 0.2132, 0.8139, 0.5]], "relaxed_in": "r²SCAN", "starting_structure": "a calculated one from the Materials Project"}, "values": {"host_band_gap_eV": 0.51, "stable_charges": [0], "transition_levels": []}, "ground_state": {"method": "r²SCAN", "program": "our DFT code", "energy_above_hull_meV_per_atom": 0, "magnetic_order_without_4f_moments": "none"}, "notes_on_the_results": {"notes": ["Charges from +2 to −2 were calculated, in a supercell of 96 atoms whose images lie 9.4 Å apart. There, at one mean-value k-point, away from Γ, VASP relaxed 17 defect structures with PBEsol, and then, with r²SCAN, the best at each charge that the defect held. A relaxation stops, often at its first step in the second functional, once it is predicted to gain under 4 meV more in the first or 8 meV in the second, and that gain is counted. One that runs out of steps may have up to 50 meV left. The size correction (after Kumagai and Oba) uses a static permittivity of 29 to 35 by axis, from our DFT code's perturbation theory with r²SCAN. That functional gives this crystal a direct gap of only 0.46 eV, so the permittivity is a rough one, from a coarse k-mesh that avoids the points of high symmetry. Of three sites it is on the one that is lowest at a charge of 0, by 0.37 and 1.39 eV in PBEsol. Its other charges were started only there, and on another site its levels may differ. Of the four sites that B has, only three were calculated.", "VASP then ran HSE06 on two of the defect's structures and on the perfect cell, with the atoms held. Those are the states that were stable in r²SCAN or might become so, and the hybrid hasn't tested any other charge. The valence-band top is the perfect cell's highest level, moved by r²SCAN's step from its k-point to the true top, and the gap of 0.5 eV is HSE06's by our DFT code. The 4f electrons of Ho are held in the core, so any band edge, level or trapping that they would bring is left out.", "The defect is neutral at every Fermi level, with no level found in the gap. No positive state was found to be stable in the gap (though the crossing (+1/0) lies only 0.09 eV inside the valence band). No negative state was found to be stable in the gap.", "Counting from the valence-band top, the study from r²SCAN's energies, in the same gap, has no level in the gap.", "At a charge of 0, it has 3 B at 1.98 to 2.08 Å, where B had 3 B at 1.80 to 1.87 Å."], "on_the_method": {"known_error": "This sort of defect wasn't checked systematically, but donors' levels deeper than 0.1 eV were 0.3 eV from measured ones on average, and anion vacancies' 0.5 eV."}}, "run_times": {"this_property": ["Our DFT code, r²SCAN single point (24 atoms, 32 k-points): 18 s on 4 vCPUs (Intel Xeon).", "Our DFT code, HSE06 single point with band energies (24 atoms, 64 k-points, bands at 6 k-points): 5.6 min on 16 vCPUs (Intel Xeon).", "Our DFT code, r²SCAN single point with band energies (24 atoms, 72 k-points, bands at 4 k-points): 20 s on 4 vCPUs (Intel Xeon).", "Our DFT code, r²SCAN DFPT permittivity and Born charges with their ground state (24 atoms, 30 k-points): 70 s on 16 vCPUs (AMD EPYC).", "Our DFT code, r²SCAN DFPT Γ-point phonons with their ground state (24 atoms, 30 k-points): 23 min on 16 vCPUs (Intel Xeon).", "pydefect, finite-size charge corrections, 15 runs: 2 to 3 s each on 4 vCPUs, summing to 34 s.", "Its runs, timed or not, include those on the perfect crystal, and the semilocal search for the defect's structures."]}}